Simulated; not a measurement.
{"formula": "CrW3S8", "space_group": "P-6m2", "property": "electric field gradients and quadrupole couplings", "method": {"name": "r²SCAN+rVV10", "program": "dft", "known_error": "In our tests on 74 crystals, none a known magnet or with a U, 83 quadrupole couplings lay typically 10% from the measured ones, but small ones can be far off, and in four salts with nearly degenerate d orbitals Fe's Mössbauer splittings were mostly 1.6 to 3 times too large."}, "notes": ["The gradients are for atoms at rest. Vzz is the tensor's principal value of largest size. A coupling is the size of eQVzz/h, for the isotope's tabulated quadrupole moment Q (Stone, IAEA, INDC(NDS)-0833, 2021). A site's number counts its element's sites in the structure's order.", "Spin–orbit coupling is left out, which can move the gradients at and beside W. In our tests it moved some heavy elements' by next to nothing, and Bi's in Bi₂Se₃ by over half.", "We haven't compared a gradient at W1 and W2 with measurement, so the known error doesn't cover it.", "The gradients are those of the magnetic state, whose order, uneven filling of the orbitals or slight distortion can give a site a gradient or an asymmetry that the structure's symmetry forbids. Where it makes a site's atoms differ, the largest is given. An NQR line leaves out the hyperfine field of that order, which would split it.", "The remaining notes are on the crystal's structure and ground state.", "r²SCAN+rVV10 can give a metal moments that are too large, or that the real one lacks, and can choose the wrong order."], "caution": "Some of these results are doubtful; see the notes after them.", "structure": {"cell": {"a": 3.165, "c": 24.793}, "sites": [["Cr", "1a", 0, 0, 0], ["W", "1d", "1/3", "2/3", 0.5], ["W", "2g", 0, 0, 0.2488], ["S", "2g", 0, 0, 0.437], ["S", "2h", "1/3", "2/3", 0.0582], ["S", "2i", "2/3", "1/3", 0.1857], ["S", "2i", "2/3", "1/3", 0.3118]], "relaxed_in": "r²SCAN+rVV10", "starting_structure": "a calculated one, made by putting other elements into a structure from the Materials Project or the Crystallography Open Database and relaxing it with the learned potential PET-OMat"}, "values": {"sites": {"Cr": {"Vzz_1e21_V_per_m2": -5.05, "asymmetry": 0.73, "isotope": "53Cr", "quadrupole_coupling_size_MHz": 18.3, "highest_NQR_line_MHz": 9.93}, "W1": {"Vzz_1e21_V_per_m2": -17.2, "asymmetry": 0.02}, "W2": {"Vzz_1e21_V_per_m2": -17.1, "asymmetry": 0.02}, "S1": {"Vzz_1e21_V_per_m2": -4.68, "asymmetry": 0.0, "Vzz_axis": "along c", "isotope": "33S", "quadrupole_coupling_size_MHz": 7.86, "highest_NQR_line_MHz": 3.93}, "S2": {"Vzz_1e21_V_per_m2": -6.0, "asymmetry": 0.06, "Vzz_axis": "along c", "isotope": "33S", "quadrupole_coupling_size_MHz": 10.1, "highest_NQR_line_MHz": 5.04}, "S3": {"Vzz_1e21_V_per_m2": -4.72, "asymmetry": 0.0, "Vzz_axis": "along c", "isotope": "33S", "quadrupole_coupling_size_MHz": 7.91, "highest_NQR_line_MHz": 3.96}, "S4": {"Vzz_1e21_V_per_m2": -4.5, "asymmetry": 0.0, "Vzz_axis": "along c", "isotope": "33S", "quadrupole_coupling_size_MHz": 7.54, "highest_NQR_line_MHz": 3.77}}}, "ground_state": {"method": "r²SCAN+rVV10", "program": "dft", "energy_above_hull_meV_per_atom": 48, "magnetic_order": "antiferromagnetic"}, "notes_on_the_results": {"notes": ["By Löwdin's projections, S1's p orbital along the axis of Vzz holds 1.55 electrons, and the two across it 1.40 each on average; S2's p orbital along the axis of Vzz holds 1.57 electrons, and the two across it 1.41 each on average; S3's p orbital along the axis of Vzz holds 1.55 electrons, and the two across it 1.40 each on average. These counts move charge from anions to cations, so they compare only between sites with like neighbours, and to about 0.03 electron. In our tests an imbalance of under 0.2 electron followed the gradient poorly.", "At Cr, W1 and W2, a coarser mesh of k-points may change the gradient by up to a quarter, or by 0.04 × 10²¹ V/m² where it is small.", "The remaining notes are on the crystal's structure and ground state.", "A non-collinear magnetic order, of which none was calculated, is likely to be lower.", "In its magnetic order, a distortion shifts atoms by up to 0.01 Å, which is averaged out in the structure that is given.", "The ground state's bands, in r²SCAN+rVV10, touch or overlap only slightly, and that functional can close a real gap."]}, "run_times": {"this_property": ["r²SCAN+rVV10 single point with electric field gradients, 2 runs (48 atoms, spin-polarised): 2.0 min (60 k-points) and 3.3 min (140 k-points) on 16 vCPUs (AMD EPYC).", "r²SCAN+rVV10 single point (48 atoms, 128 k-points, spin-polarised): 5.9 min on 16 vCPUs (AMD EPYC).", "Together these used 3.0 vCPU-hours."]}}